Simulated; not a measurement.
{"formula": "SmAu3Al7", "space_group": "R-3c", "property": "surface energy and work function", "of": {"face": "(0 1 -1 2)", "terminations": ["Au, with Al at 0.56 Å beneath it as cut", "Al, with Al at 1.25 Å and AuAl at 1.37 Å beneath it as cut"]}, "method": {"name": "r²SCAN on a slab", "program": "our DFT code", "known_error": "In our r²SCAN tests, work functions were 0.2 eV too low on average and up to 0.7 (37 faces of 16 crystals), and five elements' mean surface energies within 21% of measurement; compounds' are untested."}, "notes": ["The surface stress is rough: in our test on one face of a metal, it went from 0.8 to 1.9 N/m with the mesh and the thickness.", "The cut breaks 11.7 Al–Al (2.80 to 2.89 Å), 11.7 Au–Al (2.58 to 2.66 Å), 11.7 Sm–Al (3.30 to 3.38 Å) and 2.9 Sm–Au (3.25 Å) bonds per nm², for the two new faces together.", "The slab's two sides differ, so its energy and stress are their means, and any pair of numbers is in the order of the terminations.", "The slab is bare and stoichiometric. A learned potential (PET-OMat) chose its cut and starting positions, from which r²SCAN relaxed it, with its middle held. A reconstruction may have been missed, and no other thickness was tried.", "The values leave out spin–orbit coupling.", "The remaining notes are on the crystal's structure and ground state.", "Sm is calculated as trivalent, with its 4f electrons held in the core, so their moment and levels are left out. Its PAW file is pslibrary's, regenerated with an added f projector that was set by agreement with VASP.", "The ground state's values with spin–orbit coupling are our DFT code's without it, plus the changes that VASP finds in r²SCAN, since our DFT code can't add it with our PAW files that hold 4f electrons in the core."], "structure": {"cell": {"a": 8.086, "c": 21.027}, "sites": [["Sm", "6b", 0, 0, 0], ["Au", "18e", 0.3235, 0, 0.25], ["Al", "6a", 0, 0, 0.25], ["Al", "36f", 0.01, 0.2045, 0.1371]], "relaxed_in": "r²SCAN", "starting_structure": "a measured one from the Crystallography Open Database", "slab": {"atoms": 44, "thickness_A": 11.7, "surface_cell": {"a": 8.09, "b": 8.42, "gamma": 90.0}}}, "values": {"mean_surface_energy_J_per_m2": 1.37, "work_function_eV": [4.04, 4.0], "mean_tensile_surface_stress_averaged_over_directions_N_per_m": 1.1, "outer_atoms_move_out_from_slab_middle_A": [{"Au": -0.25}, {"Al": -0.22}]}, "ground_state": {"method": "r²SCAN", "program": "our DFT code", "energy_above_hull_meV_per_atom": 5, "magnetic_order_without_4f_moments": "none"}, "notes_on_the_results": {"notes": ["Another cut of this face gives 1.44 J/m², as the mean of its two sides."]}, "run_times": {"this_property": ["The learned potential PET-OMat, first guess at the structure, which DFT may not use (22 atoms): 10 s on 4 vCPUs (AMD EPYC).", "The learned potential PET-OMat, screening and relaxations of candidate slabs, 4 runs (at most 112 atoms): from 1.7 min (1 face) to 5.7 min (14 faces) on 16 vCPUs, summing to 11 min.", "Our DFT code, r²SCAN relaxation in a fixed cell, 6 runs (cell with vacuum): from 82 s (44 atoms, 25 k-points, 9 steps) to 18 min (88 atoms, 15 k-points, 11 steps) on 16 vCPUs, summing to 32 min.", "Our DFT code, r²SCAN single point, 11 runs: from 42 s (44 atoms, 49 k-points, cell with vacuum) to 6.8 min (88 atoms, 28 k-points, cell with vacuum) on 16 vCPUs, summing to 31 min.", "Together these used 20 vCPU-hours.", "These runs were for 6 cuts of its faces together."]}}